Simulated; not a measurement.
{"material": "amorphous SiO₂/largely crystalline HfO₂ with an oxide layer of 50% Dy and 50% Lu", "family": "dipole layers between amorphous silica and largely crystalline hafnia", "design": {"dopant": "Lu", "codopant": "Dy", "share": 50}, "added_cations_1e14_per_cm2": {"Dy": 3.63, "Lu": 3.63}, "method": "Learned potentials made this structure. NEP89 quenched the two films, and PET-MAD relaxed them, and then, with every mass set to 25 u, melted the middle of the stack at 5000 K, held it at 3200 K for 4.5 ps, cooled it to 1400 K in 9 ps and then to 100 K, and relaxed it. r²SCAN in our DFT code at 500 eV (PAW, Γ point, dipole correction) then relaxed it for up to 12 steps, towards 0.12 eV/Å. Atoms tagged 0 stayed where the potentials put them, and those tagged 2 moved as one body. The undoped stacks' and crystalline oxides' values were calculated beforehand in our DFT code, with the same PAW files. A threshold shift is the vacuum step of a blank, which is the same stack with a layer of HfO₂, less this stack's. The learned potential is poor for open 4f shells, so it melted Y in place of Dy, and only the DFT relaxation tells the two apart. There Dy is trivalent, with its 4f electrons held in the core, so their levels are left out of the gap.", "check_against_measurements": "This method missed its check: for six elements, differences between mean shifts were 0.32 V off, where 0.25 was allowed and predicting no change gives 0.44. That supports a large change's direction, and not its size. The other quantities are unchecked. Measured with Dy alone, in other stacks: about −0.25 V from a 1 nm cap, of which an unknown share reached the interface (Van Elshocht et al., Journal of Vacuum Science and Technology B 27, 209, 2009). No measured shift was compared for Lu.", "limits": "There is no silicon channel, gate metal or fixed charge, and the layer was put at the interface by hand. The potentials have no explicit long-range electrostatics. PET-MAD's energies favour large dipoles more than r²SCAN's do, so it probably exaggerates differences between layers. The slab's free faces can set its gap. The melt's height is fixed by an assumed volume for each oxide, which the added thickness mostly repeats.", "note": "This is one small glass. Its step scatters from glass to glass by 0.6 to 1.2 V, depending on the layer, so only the mean of many is a prediction. A state's shares are as our DFT code divides it among the atoms, and another division would give other shares.", "caution": "Some of these results are doubtful; see the notes after them.", "zero_of_the_shifts": "The blank only adds HfO₂ to HfO₂, which should shift nothing, yet its vacuum step lies 0.26 ± 0.05 V from that of the stack with no layer, for an unknown cause. So the zero of these shifts is unsure by about that much, and those from the blank were mostly more negative than the measured ones.", "threshold_shift_of_all_cells_V": {"mean": -0.386, "standard_error": 0.072, "cells": 128, "mean_from_the_stack_with_no_layer": -0.121}, "r2SCAN": {"vacuum_step_hafnia_less_silica_eV": -0.005, "slab_gap_eV": 3.874, "highest_filled_state_shares": {"O": 0.95, "Si": 0.0, "Hf": 0.05, "Lu": 0.0, "Dy": 0.0}, "lowest_empty_state_shares": {"O": 0.66, "Si": 0.17, "Hf": 0.02, "Lu": 0.03, "Dy": 0.13}, "threshold_shift_V": -1.334, "largest_force_left_eV_per_angstrom": 0.462, "dopants": {"Dy": {"effective_coordination_number": 5.54, "oxygen_bond_angstrom": 2.281, "share_of_its_oxygens_on_Si": 0.68, "share_of_its_oxygens_on_Hf": 0.47}, "Lu": {"effective_coordination_number": 5.09, "oxygen_bond_angstrom": 2.211, "share_of_its_oxygens_on_Si": 0.43, "share_of_its_oxygens_on_Hf": 0.62}}, "Si_O_Si_bridges": 39, "oxygens_on_one_Si": 19, "O_O_bonds": 0}, "structure_from_the_learned_potentials": {"cell_angstrom": [10.5, 10.5, 30.0], "elements": "O Si O O O O Si O O O Si O O O Si O O Si O Si O Si O O O Si O Si Si O Si Si O O O O Si O O O O O Si O O O O O Si Si Si Si O O O O O O O O Si O O Si Si Si O O Si O Si O Hf O O O Hf Hf Hf O O O Hf Hf O O O Hf Hf O O Hf O O O O Hf O O Hf Hf Hf O O O O O O Hf O Hf O O O O O Hf O Hf Hf O Hf O Hf O O O O O O Hf O Hf O O O O O Hf Hf O O O O O O Lu O O O Lu Lu O Lu O Dy Dy O Dy O Dy O O O", "tags": "10101111011001011011101010001011110111000010000100101010010000010110110022222221112212211212111112211222112221112121212121212121221122121211121111111111111111111111", "positions_angstrom": [[4.457, 10.444, 13.761], [9.276, 6.598, 9.173], [5.384, 4.96, 16.324], [2.996, 5.014, 5.456], [5.455, 5.389, 10.319], [1.338, 10.247, 10.881], [3.909, 1.295, 13.061], [7.739, 1.488, 13.838], [1.563, 6.036, 7.187], [9.1, 6.382, 10.727], [6.743, 2.484, 13.002], [9.256, 2.443, 7.74], [2.486, 1.594, 9.18], [5.108, 9.514, 16.249], [8.118, 1.306, 7.629], [9.009, 3.195, 10.531], [9.862, 3.518, 18.927], [5.619, 5.34, 8.727], [3.661, 0.896, 11.483], [2.795, 0.365, 10.236], [7.504, 9.514, 12.818], [3.418, 9.474, 7.71], [8.28, 4.43, 16.294], [8.483, 7.932, 8.654], [10.462, 3.118, 15.987], [4.455, 5.193, 6.159], [5.246, 6.572, 5.796], [1.819, 4.564, 6.523], [4.484, 9.198, 14.761], [4.248, 5.209, 7.817], [9.835, 4.657, 15.887], [0.174, 3.382, 10.604], [4.728, 5.766, 12.857], [7.543, 6.843, 13.166], [0.328, 7.123, 9.119], [9.247, 0.607, 10.583], [0.061, 0.566, 11.551], [0.644, 2.111, 11.535], [0.644, 3.569, 9.028], [4.739, 2.2, 7.873], [10.146, 8.079, 6.745], [4.772, 8.794, 7.134], [8.435, 10.487, 13.782], [6.522, 4.073, 8.208], [7.016, 1.912, 6.595], [3.622, 9.763, 9.313], [6.17, 6.789, 8.255], [6.963, 2.005, 11.462], [5.922, 2.996, 7.117], [5.887, 7.631, 6.881], [8.112, 1.771, 10.388], [8.675, 8.676, 7.229], [5.546, 8.139, 14.074], [8.685, 10.321, 7.278], [0.539, 4.62, 11.572], [0.257, 4.085, 6.42], [2.465, 3.141, 7.044], [8.47, 10.004, 15.3], [2.119, 8.528, 7.563], [7.323, 1.287, 9.044], [10.026, 3.853, 7.874], [3.101, 0.407, 6.977], [5.366, 3.873, 5.857], [4.759, 6.453, 11.409], [0.922, 7.451, 7.626], [6.636, 8.143, 12.805], [5.758, 7.807, 11.484], [9.201, 5.213, 8.274], [0.177, 2.188, 19.727], [3.304, 6.838, 10.86], [3.167, 1.871, 7.725], [7.318, 8.254, 6.391], [9.689, 2.356, 23.014], [8.334, 9.36, 24.475], [3.083, 5.855, 24.485], [8.334, 5.855, 24.476], [9.702, 5.854, 23.008], [7.032, 4.103, 24.114], [9.702, 9.357, 23.006], [6.134, 7.429, 18.334], [1.473, 9.228, 17.451], [0.106, 5.83, 16.733], [1.787, 7.605, 24.115], [7.039, 7.606, 24.106], [6.985, 9.02, 20.408], [8.275, 0.62, 22.525], [5.884, 2.358, 24.543], [0.232, 9.629, 18.973], [0.204, 5.533, 18.991], [3.026, 4.098, 22.534], [4.271, 3.929, 18.66], [1.779, 0.608, 24.122], [0.362, 7.531, 19.455], [9.49, 9.469, 20.843], [4.15, 6.038, 20.892], [7.027, 2.336, 20.598], [8.558, 7.639, 20.165], [0.632, 2.356, 24.544], [5.554, 4.103, 22.73], [3.454, 4.979, 17.017], [7.917, 4.377, 20.374], [4.45, 5.856, 23.012], [0.306, 4.103, 22.732], [5.894, 5.861, 24.534], [1.648, 9.415, 20.539], [9.573, 2.059, 20.952], [3.038, 7.608, 22.53], [5.553, 0.61, 22.73], [4.437, 2.357, 23.021], [3.575, 7.81, 19.119], [2.286, 7.508, 20.616], [8.86, 8.834, 18.432], [5.895, 9.354, 24.536], [3.01, 8.695, 15.16], [5.564, 7.607, 22.718], [5.161, 2.335, 13.253], [7.032, 0.608, 24.113], [4.08, 2.265, 20.772], [4.449, 9.357, 23.014], [8.028, 0.541, 20.297], [3.075, 2.359, 24.503], [5.419, 7.654, 20.208], [8.276, 4.097, 22.526], [2.969, 4.185, 20.272], [0.642, 5.859, 24.539], [1.286, 0.98, 19.273], [3.083, 9.359, 24.486], [1.556, 5.671, 20.633], [0.306, 0.61, 22.731], [3.024, 0.619, 22.535], [3.407, 8.933, 17.428], [1.962, 4.734, 18.383], [1.781, 4.103, 24.121], [8.326, 2.358, 24.494], [9.476, 5.706, 20.892], [0.316, 7.606, 22.721], [7.047, 0.85, 18.327], [8.289, 7.608, 22.521], [3.009, 0.448, 20.365], [6.963, 5.731, 17.474], [6.879, 6.113, 20.57], [0.642, 9.353, 24.537], [7.182, 4.016, 13.318], [8.628, 5.998, 18.683], [7.266, 6.969, 15.983], [3.932, 0.177, 18.618], [1.291, 3.404, 14.256], [1.008, 7.163, 13.293], [2.613, 1.919, 13.737], [10.098, 4.942, 14.293], [6.082, 5.712, 14.42], [1.59, 6.942, 15.26], [3.206, 6.882, 16.833], [5.502, 2.212, 19.075], [1.417, 3.0, 20.445], [7.29, 9.017, 16.897], [8.514, 2.404, 17.407], [7.06, 3.8, 18.527], [8.855, 5.262, 12.518], [2.428, 4.794, 15.277], [1.28, 6.792, 11.326], [9.937, 0.142, 13.002], [9.534, 0.992, 18.83], [4.298, 9.318, 20.978]]}, "structure_after_r2SCAN": {"cell_angstrom": [10.5, 10.5, 30.0], "elements": "O Si O O O O Si O O O Si O O O Si O O Si O Si O Si O O O Si O Si Si O Si Si O O O O Si O O O O O Si O O O O O Si Si Si Si O O O O O O O O Si O O Si Si Si O O Si O Si O Hf O O O Hf Hf Hf O O O Hf Hf O O O Hf Hf O O Hf O O O O Hf O O Hf Hf Hf O O O O O O Hf O Hf O O O O O Hf O Hf Hf O Hf O Hf O O O O O O Hf O Hf O O O O O Hf Hf O O O O O O Lu O O O Lu Lu O Lu O Dy Dy O Dy O Dy O O O", "tags": "10101111011001011011101010001011110111000010000100101010010000010110110022222221112212211212111112211222112221112121212121212121221122121211121111111111111111111111", "positions_angstrom": [[4.685, 9.972, 13.524], [9.276, 6.598, 9.173], [5.294, 4.238, 15.844], [2.996, 5.014, 5.456], [5.327, 5.384, 10.281], [1.387, 10.232, 10.872], [4.077, 0.885, 13.029], [7.745, 1.241, 13.926], [1.563, 6.036, 7.187], [9.182, 6.358, 10.729], [6.801, 2.262, 13.029], [9.256, 2.443, 7.74], [2.486, 1.594, 9.18], [4.964, 8.859, 16.054], [8.118, 1.306, 7.629], [9.024, 3.076, 10.499], [9.414, 2.44, 18.381], [5.619, 5.34, 8.727], [3.778, 0.816, 11.42], [2.827, 0.355, 10.22], [7.549, 9.279, 12.72], [3.418, 9.474, 7.71], [8.164, 3.374, 15.939], [8.483, 7.932, 8.654], [10.343, 2.05, 15.759], [4.455, 5.193, 6.159], [5.246, 6.572, 5.796], [1.819, 4.564, 6.523], [4.427, 8.721, 14.514], [4.248, 5.209, 7.817], [9.731, 3.593, 15.65], [0.162, 3.34, 10.589], [4.398, 5.696, 12.686], [7.423, 6.586, 12.828], [0.328, 7.123, 9.119], [9.33, 0.511, 10.477], [0.079, 0.491, 11.509], [0.622, 2.067, 11.597], [0.644, 3.569, 9.028], [4.739, 2.2, 7.873], [10.146, 8.079, 6.745], [4.772, 8.794, 7.134], [8.424, 10.238, 13.73], [6.522, 4.073, 8.208], [7.016, 1.912, 6.595], [3.622, 9.763, 9.313], [6.17, 6.789, 8.255], [7.057, 1.702, 11.526], [5.922, 2.996, 7.117], [5.887, 7.631, 6.881], [8.155, 1.662, 10.388], [8.675, 8.676, 7.229], [5.663, 7.752, 14.004], [8.685, 10.321, 7.278], [0.573, 4.602, 11.442], [0.257, 4.085, 6.42], [2.465, 3.141, 7.044], [8.448, 9.721, 15.246], [2.119, 8.528, 7.563], [7.323, 1.287, 9.044], [10.026, 3.853, 7.874], [3.101, 0.407, 6.977], [5.366, 3.873, 5.857], [4.543, 6.462, 11.293], [0.922, 7.451, 7.626], [6.601, 7.94, 12.641], [5.561, 7.8, 11.399], [9.201, 5.213, 8.274], [-0.112, 1.153, 19.112], [3.105, 6.901, 10.724], [3.167, 1.871, 7.725], [7.318, 8.254, 6.391], [9.524, 1.234, 22.514], [8.169, 8.238, 23.975], [2.919, 4.733, 23.984], [8.169, 4.733, 23.976], [9.537, 4.732, 22.507], [6.868, 2.981, 23.614], [9.537, 8.235, 22.506], [6.074, 6.451, 17.839], [1.24, 7.946, 16.905], [-0.026, 4.758, 16.51], [1.622, 6.483, 23.614], [6.874, 6.484, 23.606], [6.873, 7.946, 19.928], [8.111, -0.502, 22.024], [5.72, 1.236, 24.042], [0.075, 8.498, 18.532], [0.102, 4.302, 18.745], [2.861, 2.976, 22.033], [3.934, 2.729, 18.036], [1.615, -0.514, 23.622], [0.172, 6.385, 19.077], [9.371, 8.397, 20.341], [3.999, 4.944, 20.338], [6.825, 1.205, 20.079], [8.449, 6.499, 19.716], [0.467, 1.234, 24.044], [5.39, 2.981, 22.23], [3.401, 4.164, 16.58], [7.718, 3.213, 19.832], [4.285, 4.734, 22.512], [0.141, 2.981, 22.231], [5.729, 4.739, 24.034], [1.538, 8.256, 20.007], [9.427, 0.99, 20.439], [2.873, 6.486, 22.03], [5.389, -0.512, 22.23], [4.273, 1.235, 22.521], [3.524, 6.81, 18.576], [2.176, 6.332, 20.059], [8.744, 7.753, 17.971], [5.73, 8.232, 24.036], [2.929, 8.203, 14.724], [5.4, 6.485, 22.218], [5.226, 2.012, 13.314], [6.868, -0.514, 23.613], [3.807, 1.222, 20.266], [4.284, 8.235, 22.514], [7.867, -0.566, 19.804], [2.911, 1.237, 24.002], [5.318, 6.597, 19.709], [8.112, 2.975, 22.025], [2.852, 3.184, 19.796], [0.478, 4.737, 24.038], [1.079, -0.075, 18.98], [2.918, 8.237, 23.986], [1.378, 4.579, 20.473], [0.141, -0.512, 22.231], [2.86, -0.503, 22.035], [3.263, 8.028, 16.988], [2.089, 4.451, 18.128], [1.616, 2.981, 23.62], [8.161, 1.236, 23.993], [9.286, 4.538, 20.439], [0.152, 6.484, 22.221], [6.851, -0.318, 17.87], [8.124, 6.486, 22.02], [2.838, -0.679, 19.944], [6.948, 4.733, 17.017], [6.713, 5.022, 20.055], [0.477, 8.231, 24.037], [7.197, 3.809, 13.172], [8.515, 4.925, 18.275], [7.392, 6.073, 15.588], [3.725, -0.771, 18.183], [1.149, 2.418, 14.079], [0.3, 6.561, 13.344], [2.735, 1.174, 13.79], [10.048, 3.934, 14.086], [5.918, 5.35, 14.088], [1.242, 6.209, 15.27], [3.223, 6.113, 16.148], [5.267, 1.104, 18.547], [1.044, 2.334, 19.437], [7.134, 8.118, 16.585], [8.274, 1.229, 16.768], [6.727, 2.77, 18.026], [9.083, 5.285, 12.681], [2.2, 3.91, 15.052], [1.109, 6.724, 11.358], [9.939, 0.037, 12.954], [9.378, -0.083, 18.266], [4.166, 8.222, 20.485]]}, "notes_on_the_results": {"known_limit": "Where our DFT code holds a lanthanide's 4f shell in the core, it uses pslibrary's PAW files with an added f projector. That projector was set by agreement with VASP, so a repeat in VASP isn't wholly independent. "}, "run_times": ["melt and quench of 2 cells with the learned potential PET-MAD, 64 runs (164 atoms): 3,044 to 5,144 s each on 4 vCPUs (AMD EPYC).", "r²SCAN relaxation in our DFT code, 128 runs (164 atoms): 127 to 1,263 s each on 16 vCPUs (AMD EPYC, Intel Xeon).", "HSE06 single point in our DFT code, 4 runs (164 atoms): 567 to 900 s each on 16 vCPUs (AMD EPYC)."]}